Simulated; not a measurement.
{"molecule": "ZnEt(NEt2)", "what": "The cross section and rate for the ionisation of (diethylamido)(ethyl)zinc by electrons, with its polarisability, in the gas", "formula": "C6H15NZn", "ligands": {"Et": "ethyl", "NEt2": "diethylamido"}, "about": "Each species is calculated as one molecule in vacuum, in its lowest form found. Molecules are chosen to fill series, and some have never been made.", "series": ["The ions of Zn(NEt2)X, in the gas", "The ions of ZnEtX, in the gas", "The ions of ZnEt₂₋ₙ(NEt2)ₙ, in the gas"], "method": {"structure": "The lowest form found of the neutral, a singlet, from starts that the learned potential OrbMol-v2 proposed. It was relaxed in ωB97X-D3(BJ), in PySCF.", "cross_section": "The binary-encounter-Bethe (BEB) model of Kim and Rudd (Phys. Rev. A 50, 3954), a formula with no fitted constant, on the binding and kinetic energies of Hartree–Fock orbitals from PySCF 2.15.1. Those are in def2-TZVP. The level with the largest share (99%) of the orbital that ωB97X-D3(BJ)'s ion lacks is moved to ωB97M-V's vertical ionisation energy, as is any that lies above that, and the others keep Hartree–Fock's energies, which are often too deep. The rates depend strongly on those levels, so they're rougher than the peak. It's the total over all the ions that a collision gives, but leaves out excitation followed by autoionisation. Orbitals of like energies are listed together. Atoms beyond Ne have that basis uncontracted, and SBKJC core potentials, after Huo and Kim (Chem. Phys. Lett. 319, 576). Ionisation from those cores is left out.", "on_G₀W₀'s_levels": "The same sum, on ωB97X-D3(BJ)'s orbitals in that basis, with their binding energies from PySCF's G₀W₀ (density-fitted, by analytic continuation), and with no level moved. Each estimates a band of the photoelectron spectrum, without spin–orbit coupling, though beyond about 20 eV a real band often breaks up into satellites. Levels that DFT puts deeper than 40 eV only keep DFT's energies, and are marked so. A level's make-up is Löwdin's, in the free atoms' orbitals.", "dipole_and_polarisability": "ωB97M-V without its VV10 term, in PySCF, with all electrons in x2c-TZVPPall and diffuse functions. The polarisability is the electronic part alone, from the dipole in small static fields."}, "checks_against_measurements": ["On 13 measured peak cross sections of main-group molecules (etchants, CO2 and halides of Si, Ga, Ge and Sn), BEB on Hartree–Fock's levels is off by a mean of 1.54 Å² (20.6%), and it misses the limits that were set beforehand (20% in values, 50% in their differences, and 85% of those with the right sign). Its mean signed error is -9.8%, and its largest is 3.71 Å². Its differences between related molecules are 38% off, and 10 of the 11 that are clearly not zero have the right sign. On those 13, BEB on G₀W₀'s levels is off by 22.7%, and misses the limits too. On 7 more (alcohols, oxides of nitrogen and C2H2), which are too few to judge, the two are off by 12.5% and 20.6%, or 16.1% and 19.5% with a rough value for SiMe4.", "The rates, and the cross sections away from the peak, aren't checked.", "On 240 measured photoelectron bands up to 20 eV, of 50 small closed-shell molecules with no metal (matched in order), G₀W₀ is off by a mean of 0.24 eV (1.6%) and at most 1.0 eV, which passes the limit of 3% that was set beforehand. On 58 measured first bands of closed shells, many with heavy atoms, G₀W₀ is off by a mean of 0.15 eV (1.3%) and at most 0.5 eV, which passes the limit of 3% that was set beforehand. Radicals' aren't checked.", "On 16 measured polarisabilities (of hydrides, halides, three metallocenes and OsO4), ωB97M-V is off by a mean of 0.31 Å³ (3.6%), which passes the limit of 6% that was set beforehand, as do its trends. It had no case like this one, so this counts as unchecked."], "vertical_ionisation_energy_eV": {"ωB97M-V": 7.34, "PBE0-D3(BJ)": 7.19, "r²SCAN-D4": 7.13, "B2GP-PLYP-D3(BJ)": 7.35}, "Hartree–Fock_orbitals_[binding_eV,kinetic_eV,electrons]": [[8.5, 43.3, 2, "moved to the ionisation energy"], [9.9, 33.2, 2], [12.1, 44.8, 2], [12.9, 28.9, 4], [12.9, 40.8, 2], [13.4, 33.8, 2], [13.8, 29.8, 4], [14.6, 35.8, 2], [15.2, 27.0, 2], [15.6, 35.2, 2], [15.8, 26.8, 2], [16.2, 24.9, 2], [16.9, 35.5, 2], [17.2, 26.5, 2], [20.1, 192.9, 2], [21.1, 294.5, 8], [21.6, 65.2, 2], [22.4, 44.1, 2], [22.5, 84.8, 2], [25.9, 40.6, 2], [27.1, 35.8, 2], [27.9, 36.0, 2], [31.8, 45.9, 2], [105.6, 151.2, 6], [157.9, 79.2, 2], [305.3, 436.0, 12], [421.8, 601.9, 2]], "BEB_cross_section_Å²": {"8 eV": 0.145, "10 eV": 0.611, "12 eV": 1.28, "15 eV": 3.06, "20 eV": 7.54, "30 eV": 14.3, "50 eV": 20.1, "70 eV": 21.4, "100 eV": 21.0, "200 eV": 17.0, "500 eV": 10.3, "1000 eV": 6.37}, "its_peak": {"eV": 76, "Å²": 21.5}, "BEB_rate_coefficient_for_Maxwellian_electrons_m³_per_s": {"kT = 2 eV": {"value": 8.3e-16, "with_the_methods'_highest_and_lowest_ionisation_energies": [8.3e-16, 9.2e-16]}, "kT = 3 eV": {"value": 5.1e-15, "with_the_methods'_highest_and_lowest_ionisation_energies": [5.1e-15, 5.4e-15]}, "kT = 5 eV": {"value": 2.9e-14, "with_the_methods'_highest_and_lowest_ionisation_energies": [2.9e-14, 3e-14]}, "kT = 10 eV": {"value": 1.5e-13, "with_the_methods'_highest_and_lowest_ionisation_energies": [1.5e-13, 1.5e-13]}}, "on_G₀W₀'s_levels": {"G₀W₀_levels_[binding_eV,kinetic_eV,electrons,make-up]": [[7.6, 46.6, 2, "74% N 2p"], [9.5, 35.4, 2, "61% C 2p"], [11.3, 53.3, 2, "32% N 2p, 24% C 2p"], [12.0, 42.5, 2, "69% C 2p"], [12.2, 30.8, 4, "51% C 2p, 47% H 1s"], [12.6, 39.8, 2, "74% C 2p"], [13.0, 30.7, 4, "53% C 2p, 39% H 1s"], [13.6, 49.3, 2, "53% C 2p, 32% H 1s"], [14.3, 35.6, 2, "63% C 2p, 27% H 1s"], [14.4, 45.9, 2, "65% C 2p"], [14.8, 45.1, 2, "59% C 2p, 30% H 1s"], [15.1, 28.4, 2, "64% C 2p, 31% H 1s"], [15.4, 101.0, 2, "45% C 2p, 25% Zn 3d"], [15.8, 59.8, 2, "54% C 2p, 23% H 1s"], [16.4, 231.8, 6, "75% Zn 3d"], [16.4, 292.2, 4, "96% Zn 3d"], [19.2, 42.6, 2, "28% C 2p, 27% H 1s"], [19.9, 46.0, 2, "36% C 2s, 33% H 1s"], [20.1, 38.8, 2, "39% C 2s, 33% H 1s"], [22.8, 40.4, 2, "43% C 2s, 28% H 1s"], [23.6, 35.9, 2, "61% C 2s, 30% H 1s"], [24.4, 36.8, 2, "57% C 2s, 25% H 1s"], [27.0, 46.3, 2, "39% N 2s, 33% C 2s"], [90.0, 150.6, 6, "100% Zn 3p", "DFT's"], [137.3, 78.8, 2, "99% Zn 3s", "DFT's"], [279.4, 435.5, 12, "99% C 1s", "DFT's"], [391.0, 601.4, 2, "100% N 1s", "DFT's"]], "BEB_cross_section_Å²": {"8 eV": 0.07, "10 eV": 0.536, "12 eV": 1.24, "15 eV": 3.56, "20 eV": 8.46, "30 eV": 15.7, "50 eV": 21.8, "70 eV": 23.2, "100 eV": 22.8, "200 eV": 18.7, "500 eV": 11.4, "1000 eV": 7.06}, "its_peak": {"eV": 78, "Å²": 23.3}, "BEB_rate_coefficient_for_Maxwellian_electrons_m³_per_s": {"kT = 2 eV": 8.1e-16, "kT = 3 eV": 5.4e-15, "kT = 5 eV": 3.2e-14, "kT = 10 eV": 1.6e-13}, "agreement": "Its first level, at 7.63 eV, is 4% above ωB97M-V's vertical ionisation energy. Its peak is 8% above that on Hartree–Fock's levels, and its rate at kT = 3 eV is 6% above theirs."}, "in_ωB97M-V": {"dipole_moment_D": 0.1, "mean_polarisability_Å³": 16.7}, "atoms_in_ωB97X-D3(BJ)_Å": "Zn 0.000 0.000 0.000; C 2.336 -1.284 1.188; C 1.758 -0.811 -0.156; H 2.438 -0.454 1.907; H 1.694 -2.043 1.667; H 3.337 -1.735 1.074; H 1.698 -1.660 -0.859; H 2.445 -0.085 -0.625; C -1.242 0.653 2.628; C -2.201 1.049 1.512; N -1.647 0.758 0.210; C -2.513 1.112 -0.891; C -1.876 0.780 -2.234; H -1.020 -0.428 2.593; H -0.288 1.205 2.542; H -1.661 0.872 3.622; H -2.438 2.130 1.606; H -3.165 0.516 1.659; H -3.487 0.582 -0.812; H -2.759 2.195 -0.865; H -2.534 1.050 -3.074; H -1.663 -0.300 -2.313; H -0.928 1.331 -2.366", "run_times": ["ωB97X-D3(BJ) relaxations of a neutral species, with its vibrations, and its single points in four functionals and with spin–orbit coupling, and its ions at that structure, its Hartree–Fock orbitals and its dipole in small fields, in PySCF (23 atoms): 1,257 s on 8 vCPUs (AMD EPYC).", "ωB97X-D3(BJ) single points of a neutral and its cation, with the neutral's Hartree–Fock orbitals and G0W0 levels, in PySCF (23 atoms): 144 s on 8 vCPUs (AMD EPYC)."]}